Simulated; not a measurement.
{"formula": "CuFeS2", "space_group": "I-42d", "property": "a magnetic insulator's quasiparticle gap, and each spin's band edges", "method": {"name": "spin-polarised G₀W₀, starting from the crystal as relaxed in r²SCAN", "program": "VASP 6.6.1; our DFT code", "settings": {"start": "r²SCAN"}, "as_run": ["G₀W₀ from r²SCAN, by VASP, on its structure and magnetic order from r²SCAN, with the screening's full dependence on frequency and without spin–orbit coupling or phonons.", "The shifts are those of like states in self-consistent r²SCAN+U, at the edges' k-points and others near them in energy. That run has a U of 4 eV, starts from the collinear filling of the d orbitals, and tries no other."], "by_quantity": ["band gap, least direct gap: G₀W₀ from r²SCAN", "band gap: G₀W₀ from r²SCAN with spin–orbit coupling"], "spin_orbit_shift_from": {"band gap": "r²SCAN+U"}, "in_general": "One step of many-body perturbation theory corrects each spin's band edges, in the ground state's magnetic order. Multiplets and phonons are left out, as is spin–orbit coupling unless named. Against 15 magnets' measured, mostly optical gaps, G₀W₀ from r²SCAN missed by 0.35 eV on average. From HSE06 it was near for Mn²⁺, and otherwise 0.8–1.8 eV too wide. In one more, nearly gapless in r²SCAN, both were far too narrow. VASP calculates every self-energy. Our own scripts extrapolate its results in mesh and basis, carry the basis's effect from state to state by a fit, interpolate between k-points, and add spin–orbit shifts from r²SCAN+U, or else PBEsol+U.", "caveats": ["In tests on several magnets, a second GW code with other pseudopotentials gave gaps up to 0.6 eV wider or narrower, which the stated numerical error doesn't cover."]}, "caution": "Some of these results are doubtful; see the notes after them.", "structure": {"cell": {"a": 5.262, "c": 10.398}, "sites": [["Cu", "4a", 0, 0, 0], ["Fe", "4b", 0, 0, 0.5], ["S", "8d", 0.2548, 0.25, 0.125]], "relaxed_in": "r²SCAN", "starting_structure": "a measured one from the Crystallography Open Database"}, "values": {"band_gap_by_G₀W₀_from_r²SCAN_in_eV": 0.78, "least_direct_gap_within_one_spin_by_G₀W₀_from_r²SCAN_in_eV": 1.03, "splitting_of_the_conduction_edge_between_the_spins_by_G₀W₀_from_r²SCAN_in_eV": 0, "splitting_of_the_valence_edge_between_the_spins_by_G₀W₀_from_r²SCAN_in_eV": 0, "edges_in_opposite_spins_by_G₀W₀_from_r²SCAN": false, "band_gap_of_the_r²SCAN_run_from_which_G₀W₀_starts_in_eV": 0.44, "margin_from_the_conduction_edge_up_to_the_lowest_empty_d_level_by_G₀W₀_from_r²SCAN_in_eV": 0, "band_gap_by_G₀W₀_from_r²SCAN_with_spin–orbit_coupling_in_eV": 0.77, "splitting_of_the_conduction_edge_between_the_spins_by_G₀W₀_from_r²SCAN_with_spin–orbit_coupling_in_eV": 0, "margin_from_the_conduction_edge_up_to_the_lowest_empty_d_level_by_G₀W₀_from_r²SCAN_with_spin–orbit_coupling_in_eV": 0}, "notes_on_the_results": {"notes": ["G₀W₀ from r²SCAN, by VASP, on its structure and magnetic order from r²SCAN, with the screening's full dependence on frequency and without spin–orbit coupling or phonons.", "Band gap by G₀W₀: 0.78 eV, indirect, from the zone-boundary point k = (0.5, 0.5, 0) to the zone-boundary point k = (0, 0, 1). The least direct gap is 1.03 eV, at the zone-boundary point k = (0.5, 0.5, 0). Here k is in the reciprocal axes of the conventional cell.", "By their charge within the atoms' spheres, the states at the top are 39% Cu d and 30% S p, and those at the bottom 77% Fe d. In these runs r²SCAN's own gap is 0.44 eV. The electrons' permittivity ε∞, in the RPA on r²SCAN's orbitals, is 17.9 on the finest mesh, and 18.9 on the one before. The quasiparticles' weights Z are 0.67 at the top and 0.60 at the bottom.", "Convergence: meshes of 8 and 16 k-points, with the screening and the empty bands cut off at 100 eV, put the two edge states 1.19 eV apart. Extrapolating the mesh changes that by +0.01 eV, and extrapolating the basis by −0.42 eV. These steps are numerical, and only their sum is G₀W₀'s gap. The basis's effect was found on a coarse mesh, with cutoffs of up to 380 eV, and carried to these states by a fit on their orbitals. The gap's numerical error is about ±0.08 eV, mostly from the basis.", "With spin–orbit coupling and the spins along c, the gap is 0.77 eV. The shifts are those of like states in self-consistent r²SCAN+U, at the edges' k-points and others near them in energy. That run has a U of 4 eV, starts from the collinear filling of the d orbitals, and tries no other."], "on_the_method": {"caveats": ["With a weight Z as low as 0.60 the one-step correction is unreliable, which the numerical error doesn't cover.", "The gap's numerical error is about ±0.08 eV, mostly from the basis."], "uncertainty_of_the_calculation": {"band gap": "0.08 eV"}}}, "run_times": {"this_calculation": ["Our DFT code, r²SCAN single point with band energies (8 atoms, 245 k-points, bands at 1 k-point, spin-polarised): 63 s on 4 vCPUs (Intel Xeon)."]}}